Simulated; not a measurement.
{"formula": "Ag2AlCr2S6", "space_group": "C2/m", "property": "lattice thermal conductivity", "of": {"temperature_K": 300}, "method": {"name": "the phonons' Boltzmann equation with three-phonon, four-phonon and isotope scattering but none by electrons or spins, and wave-like tunnelling between branches, on forces from r²SCAN", "program": "The DFT code, phono3py 4.13 and FourPhonon 1.3, with our own scripts for the force constants", "known_error": "In our test of r²SCAN near 300 K on 7 crystals with such strongly damped phonons, it was typically a factor of 1.4 from the measured value, and mostly too low. None of those was a metal or a magnet, or held hydrogen."}, "notes": ["The crystal is taken as perfectly ordered, and any mixing of its elements on one kind of site, as in a solid solution, would usually lower the conductivity, and greatly if their masses differ widely.", "The conductivity is a mean over directions, for the perfect lattice as it is at 0 K, whether or not that survives to this temperature.", "The force constants were fitted to the forces in 64 randomly displaced supercells, without the long-range forces of Born charges, which need a gap.", "The forces are those of the antiferromagnetic state that was calculated, at 0 K. Heat that the spins carry is left out, and so is their scattering of phonons. That scattering would lower the lattice's part, above all where the spins are disordered.", "In r²SCAN the crystal has no gap, or one of under 0.1 eV. Heat that electrons carry, which is most of a good metal's, is left out, and so is their scattering of phonons. In our test, InAs, InSb and black phosphorus, whose calculated gaps are under 0.1 eV, came within 13% of their measured conductivities. Cu, TiC and θ-TaN came within 15% of the lattice's part in published calculations that have that scattering, but W was 4 times as high. Al was about 2 to 3.5 times as high as published even without it. TiN, HfN, TaC and NbC, which were checked for their high values, were 4 to 9 times as high as published lattice parts.", "The strongest bonds set the cubic forces' share, which says little of a loosely held atom.", "The carriers' medians are weighted by the heat that each mode carries, and that of the free path needn't be the product of the other two. These medians follow whichever modes still carry the heat, so more scattering can raise them.", "Branches are counted from the lowest at each wavevector.", "The phonons' mesh has 630 wavevectors, and a listed mode's share of the heat is that of all its equivalent wavevectors together. The modes nearest Γ also stand for the longer waves that the mesh misses, so their shares, and those of the lowest frequencies, depend on the mesh.", "Tunnelling between branches is in the conductivity, and is left out of the shares of the heat and of the medians.", "An element's sites are numbered in the order in which the structure lists them.", "The heat capacity and the diffusivity too are the vibrations' alone.", "The supercells' electrons are smeared by 0.2 eV, which weakens any anomaly that comes from the Fermi surface.", "Wavevectors q are in the reciprocal axes of the conventional cell.", "The remaining notes are on the crystal's structure and ground state.", "r²SCAN can give a metal moments that are too large, or that the real one lacks, and can choose the wrong order."], "caution": "Some of these results are doubtful; see the notes after them.", "structure": {"cell": {"a": 6.083, "b": 10.142, "c": 7.535, "beta": 105.76}, "sites": [["Ag", "4g", 0, 0.1671, 0], ["Al", "2c", 0, 0, 0.5], ["Cr", "4h", 0, 0.3496, 0.5], ["S", "4i", 0.3915, 0, 0.6934], ["S", "8j", 0.1083, 0.1694, 0.3251]], "relaxed_in": "r²SCAN", "starting_structure": "a calculated one from the Alexandria database"}, "values": {"conductivity_W_per_m_K": 6.1, "conductivity_by_axis_W_per_m_K": {"a": 6.0, "b": 4.2, "c": 7.5}, "principal_conductivities_W_per_m_K": [4.2, 5.8, 8.1], "isotopically_pure_conductivity_W_per_m_K": 6.1, "conductivity_in_100_nm_grains_W_per_m_K": 4.1, "conductivity_by_axis_within_one_100_nm_grain_W_per_m_K": {"a": 4.5, "b": 3.3, "c": 4.5}, "frequency_below_which_heat_is_carried_in_100_nm_grains_cm-1": {"50%": 88, "90%": 178}, "percent_of_heat_by_the_lowest_three_branches_in_100_nm_grains": 12, "lattice_thermal_diffusivity_mm2_per_s": 3.3, "isochoric_heat_capacity_MJ_per_m3_K": 1.81, "heat_carriers": {"median_free_path_nm": 28, "median_speed_km_per_s": 3.3, "median_lifetime_ps": 7.3, "percent_of_heat_capacity_that_carries_half_the_heat": 1.6}, "frequency_below_which_heat_is_carried_cm-1": {"50%": 69, "90%": 160}, "percent_of_heat_by_frequency_cm-1": {"0 to 20": 15, "20 to 40": 14, "40 to 60": 14, "60 to 80": 15, "80 to 100": 14, "100 to 120": 10, "120 to 140": 5, "140 to 160": 4, "160 to 180": 3, "180 to 200": 3, "over 200": 4}, "percent_of_heat_by_branch": {"1": 24, "2": 2, "3": 0, "4": 1, "5": 26, "6": 14, "7 to 33": 32}, "modes_that_carry_the_most_heat": [{"branch": 1, "at": "q = (1/9, 1/5, 0)", "equivalent_wavevectors": 4, "frequency_cm-1": 14, "speed_km_per_s": 4.8, "lifetime_ps": 84, "percent_of_heat": 6.2}, {"branch": 1, "at": "q = (1/9, 0, 0)", "equivalent_wavevectors": 2, "frequency_cm-1": 11, "speed_km_per_s": 5.6, "lifetime_ps": 87, "percent_of_heat": 4.8}, {"branch": 1, "at": "q = (2/9, 1/5, 0)", "equivalent_wavevectors": 4, "frequency_cm-1": 27, "speed_km_per_s": 4.0, "lifetime_ps": 52, "percent_of_heat": 2.1}, {"branch": 1, "at": "q = (0, 1/5, 1/7)", "equivalent_wavevectors": 4, "frequency_cm-1": 21, "speed_km_per_s": 2.7, "lifetime_ps": 77, "percent_of_heat": 1.8}, {"branch": 1, "at": "q = (1/9, 2/5, 0)", "equivalent_wavevectors": 4, "frequency_cm-1": 22, "speed_km_per_s": 3.5, "lifetime_ps": 48, "percent_of_heat": 1.5}, {"branch": 5, "at": "q = (1/9, 1/5, 1/7)", "equivalent_wavevectors": 4, "frequency_cm-1": 53, "speed_km_per_s": 5.3, "lifetime_ps": 16, "percent_of_heat": 1.2}, {"branch": 1, "at": "q = (1/9, 0, 1/7)", "equivalent_wavevectors": 2, "frequency_cm-1": 21, "speed_km_per_s": 2.8, "lifetime_ps": 100, "percent_of_heat": 1.1}, {"branch": 5, "at": "q = (0, 1/5, 1/7)", "equivalent_wavevectors": 4, "frequency_cm-1": 43, "speed_km_per_s": 5.6, "lifetime_ps": 10, "percent_of_heat": 1.0}], "heat_capacity_weighted_anharmonic_linewidth_percent_of_frequency": 5.3, "that_linewidth_without_four_phonon_scattering_percent": 1.2, "cubic_forces_at_classical_thermal_displacements_percent_of_harmonic": 19, "four_phonon_percent_of_heat_carrying_phonons_scattering": 14, "tunnelling_percent_of_conductivity": 3}, "ground_state": {"method": "r²SCAN", "program": "dft", "energy_above_hull_meV_per_atom": 87, "magnetic_order": "antiferromagnetic", "kind_of_order_is_decided_in_this_method": false}, "notes_on_the_results": {"notes": ["The direction of the lowest principal value lies along b.", "The conductivity would be 48% higher without four-phonon scattering, and 1% lower in the relaxation-time approximation. The rise without four-phonon scattering is more than those collisions' share suggests, partly since it rests on modes with little other scattering, which are sampled coarsely.", "Our own correction for the longest sound waves, which phono3py's mesh samples poorly, gives 8% of the conductivity.", "The grains' walls are taken to scatter every phonon. The conductivity in grains includes 0.19 W/(m K) of tunnelling, which was calculated again with the walls' scattering added to the modes' widths. The values by axis within one grain include tunnelling.", "Tunnelling isn't calculated again for the mean values without four-phonon scattering and with one isotope of each element, but is held at 0.18 W/(m K).", "By the fitted force constants, the lowest optical mode at Γ is 32 cm⁻¹, moving the atoms mostly along a, with 99% of its kinetic energy on Ag; and the lowest mode of the waves that double the cell, at q = (0, 0, 1/2), is 12 cm⁻¹, moving the atoms mostly along a, with 58% of its kinetic energy on S (37% on S2 and 21% on S1) and 33% on Cr. Under 40 cm⁻¹ the fit can be off by tens of cm⁻¹, and can hide a weak instability. A mode can be low because its atoms are heavy, so these shares needn't show which atom is held most loosely.", "At 300 K its phonons are strongly damped. Heat then also shifts their frequencies, which is left out, and can change the value by a third or more.", "In its harmonic spectrum, by frozen waves, a mode at Γ or on the zone's boundary is too soft, beside the calculation's noise, to be sure of its frequency or that it's real.", "The remaining notes are on the crystal's structure and ground state.", "The magnetic order is undecided, since the lowest states are too close to rank with confidence.", "The ground state's bands, in r²SCAN, touch or overlap only slightly, and that functional can close a real gap."]}, "run_times": {"this_property": ["Drawing of randomly displaced supercells: 2 s on 4 vCPUs (Intel Xeon).", "r²SCAN single point, 68 runs (spin-polarised): from 55 s (66 atoms, 18 k-points) to 5.5 min (110 atoms, 36 k-points) on 16 vCPUs, summing to 2.3 h.", "phono3py and FourPhonon, phonon Boltzmann transport with three-phonon scattering and randomly sampled four-phonon processes, after a fit of force constants to given forces (11 atoms, 630 three-phonon q-points): 5.0 min on 16 vCPUs (AMD EPYC).", "Together these used 39 vCPU-hours."]}}